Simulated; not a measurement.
{"formula": "MoO3", "space_group": "Pnma", "property": "the electronic and static permittivities, Born charges and optical vibrations at Γ", "method": {"name": "the dielectric response, starting from the crystal as relaxed in BLYP", "program": "our DFT code", "run_in": "BLYP", "as_run": ["Our DFT code calculated the response to a field and the vibrations at Γ by perturbation theory in BLYP, for the relaxed crystal."], "by_quantity": ["birefringence: BLYP, of the electrons alone, at long wavelengths; in size", "refractive index: BLYP, of the electrons alone, at long wavelengths"], "in_general": "Perturbation theory gives the electronic permittivity and, except in most magnets, the Born charges. Where it can't take the ground state's functional, another stands in. Harmonic vibrations give the ions' part. Against measurements, r²SCAN's electronic permittivity was typically 5% off (HSE06's 2%), at worst 31% high or 66% low, and the top frequency 3%. Across 120 crystals, r²SCAN's static permittivity was typically 4% off below 20, and 21% above. Our DFT code gives the electrons' response and force constants. A repeat uses VASP. Our own scripts take slopes where runs give only forces or Berry phases, impose symmetry and sum rules, find the modes, and apply Gonze and Lee's formulas."}, "notes": ["Our DFT code calculated the response to a field and the vibrations at Γ by perturbation theory in BLYP, for the relaxed crystal."], "caution": "Some of these results are doubtful; see the notes after them.", "values": {"electronic_permittivity": 3.43, "static_permittivity": 10.8, "refractive_index": 1.853, "birefringence": 0.647, "lowest_optical_vibration_at_Γ_in_cm⁻¹": 1, "highest_vibration_at_Γ_without_the_longitudinal_shift_in_cm⁻¹": 1003, "highest_vibration_at_Γ_with_the_longitudinal_shift_in_cm⁻¹": 1004}, "structure": {"cell": {"a": 22.55, "b": 3.693, "c": 3.972}, "sites": [["Mo", "4c", 0.0698, 0.25, 0.0701], ["O", "4c", 0.0599, 0.25, 0.5118], ["O", "4c", 0.1443, 0.25, 0.0309], ["O", "4c", 0.4556, 0.25, 0.4959]], "relaxed_in": "BLYP", "starting_structure": "a measured one from the Crystallography Open Database"}, "notes_on_the_results": {"notes": ["Electronic permittivity ε∞, with the ions held: 2.09 along a, 4.38 along b and 3.82 along c, with a mean of 3.43. Well below the gap and above the vibrations, the mean gives a refractive index of 1.853, and the birefringence is 0.647. Light that passes straight through the layers has indices of 1.954 and 2.094, which differ by 0.140.", "Born charges in e, as means over directions: Mo +5.54 (principal values +2.27, +6.50 and +7.84), O1 −2.09 (principal values −4.76, −1.21 and −0.30), O2 −0.75 (principal values −1.27, −0.50 and −0.47), O3 −2.70 (principal values −6.16, −1.23 and −0.70).", "Static permittivity, with the ions free and the cell held: 2.39 along a, 22.6 along b and 7.46 along c, with a mean of 10.8. For a field straight across the layers it is 2.39. Of the 7.38 that the ions add to the mean, 2.81 comes from the vibration at 262 cm⁻¹ (kinetic energy 70% O and 30% Mo), 1.81 from that at 177 cm⁻¹ (100% O) and 1.45 from that at 505 cm⁻¹ (97% O). The polar vibrations' mean frequency, weighted by what each adds and taken over inverse squares, is 258 cm⁻¹. That leaves out those under 177 cm⁻¹, which together add only 0.02.", "Optical vibrations at Γ, without the longitudinal shift, run from 1 to 1003 cm⁻¹, and number 45. The lowest one's kinetic energy is 67% Mo and 33% O, and the highest one's 85% O and 15% Mo. With the field that a long polar wave brings, the highest frequency in any direction is 1004 cm⁻¹.", "The lowest frequency is too near zero to tell whether the crystal would distort, since for such a vibration a real one under 20 cm⁻¹ can't be told from an imaginary one."], "on_the_method": {"caveats": ["The lowest frequency is too near zero to tell whether the crystal would distort, since for such a vibration a real one under 20 cm⁻¹ can't be told from an imaginary one.", "Its layers, chains or molecules are all but unbound in this functional, so its volume probably depends on where the relaxation stopped."]}}, "run_times": {"this_calculation": ["Our DFT code, BLYP DFPT Γ-point phonons, permittivity and Born charges with their ground state (16 atoms, 48 k-points, 192-point k-mesh for the field's response in a reduced basis): 99 s on 16 vCPUs (AMD EPYC)."]}}